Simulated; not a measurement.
{"formula": "CaCo3V4O12", "space_group": "P1", "property": "orbital make-up of the electronic states", "method": {"name": "r²SCAN+U (U = 2.3 eV on Co and 1 eV on V), with Löwdin's projections of the states", "program": "our DFT code", "known_error": "In our tests on eleven compounds of Cr to Ni, VASP's U, which acts on other orbitals than our DFT code's, gave the d states 1 to 9 points more of the valence edge, in one made the lowest empty state another band's, and moved the d states' centre up by up to 0.4 eV and the anion's p down by up to 0.6 in the five where those were compared, while another choice of orbitals often changes a share by 10 to 60% of itself."}, "notes": ["Our DFT code projects the states on free atoms' orbitals, made orthogonal by Löwdin's method, and our own script averages over energy, so counts and shares are approximate.", "A shell's centre is the mean energy of the middle 80% of its filled states, over all its element's atoms, and its marks are the means around their 10% and 90% points. Its count includes its share of the bonds, so a formally empty shell has one too.", "What a shell has below the lowest energy that is counted, as in the 2s bands of N, O and F, is left out, so its count can be short.", "Energies are from the valence-band top, and states are counted down to −12 eV. A shell may have gaps between its marks, so its centre is a mean and needn't be a level. Weight in a distant band can pull a mark far out, and the centre too.", "The U lowers the filled states of the shell that it acts on and raises the empty ones, so these figures depend on its size.", "The shares of the highest filled and the lowest empty state are means over any states that are degenerate with them. Those within 0.3 eV can differ, since a flatter band nearby can outweigh that state.", "The rest of the states lies in shells that aren't named, such as most elements' outer s, or in no orbital, as between the atoms. Most metals' empty p shells aren't projected on, so their neighbours' counts and shares take in part of that weight.", "The empty d shell of Ca is projected on for the shares, and not for the counts.", "The d shell of Ca is wide enough to take in part of the neighbours' states, so its weight in the filled states can be too high.", "The remaining notes are on the crystal's structure and ground state.", "In our tests on oxides, the gap in r²SCAN with a U missed measured ones by 0.5 eV on average, and was about as often too wide as too narrow.", "r²SCAN+U can choose the wrong magnetic order, or give one to a crystal that really has none.", "With a U, an order of the d orbitals can distort a crystal far more than it really does."], "caution": "The crystal's structure or ground state is in some doubt; see the notes after the results.", "structure": {"cell": {"a": 6.353, "b": 6.369, "c": 6.372, "alpha": 109.49, "beta": 109.49, "gamma": 109.25}, "sites": [["Ca", "1a", 0, 0, 0], ["Co", "1a", 0.4522, 0.5022, 0.9561], ["Co", "1a", 0.4961, 0.9592, 0.4531], ["Co", "1a", 0.9979, 0.4905, 0.4939], ["V", "1a", 0.4949, 0.0033, 0.9861], ["V", "1a", 0.5013, 0.4999, 0.491], ["V", "1a", 0.9801, 0.4861, 0.9834], ["V", "1a", 0.9968, 0.9899, 0.4912], ["O", "1a", 0.1049, 0.8163, 0.3046], ["O", "1a", 0.1885, 0.6851, 0.8757], ["O", "1a", 0.2047, 0.3054, 0.4995], ["O", "1a", 0.295, 0.4993, 0.1893], ["O", "1a", 0.297, 0.1155, 0.8239], ["O", "1a", 0.4763, 0.1795, 0.2919], ["O", "1a", 0.5165, 0.8148, 0.6978], ["O", "1a", 0.6909, 0.8859, 0.1879], ["O", "1a", 0.7114, 0.5189, 0.8253], ["O", "1a", 0.8069, 0.6908, 0.5175], ["O", "1a", 0.8219, 0.2909, 0.1147], ["O", "1a", 0.8874, 0.1764, 0.6919]], "relaxed_in": "r²SCAN+U (U = 2.3 eV on Co and 1 eV on V)", "starting_structure": "a measured one from the Crystallography Open Database"}, "values": {"filled_shells": {"Co 3d": {"electrons_per_atom": 7.2, "centre_eV": -3.61, "lower_mark_eV": -6.2, "upper_mark_eV": -1.3}, "V 3d": {"electrons_per_atom": 2.9, "centre_eV": -3.78, "lower_mark_eV": -6.4, "upper_mark_eV": -0.3}, "O 2p": {"electrons_per_atom": 5.0, "centre_eV": -4.15, "lower_mark_eV": -6.4, "upper_mark_eV": -1.9}}, "shares_within_0.3_eV_of_the_valence_band_top_percent": {"V 3d": 65, "O 2p": 28, "Co 3d": 4, "the rest": 3}, "shares_within_0.3_eV_of_the_conduction_band_bottom_percent": {"V 3d": 78, "O 2p": 18, "Co 3d": 2, "the rest": 2}, "shares_of_the_highest_filled_state_percent": {"V 3d": 63, "O 2p": 31, "Co 3d": 2, "Ca 3d": 1, "the rest": 2}, "shares_of_the_lowest_empty_state_percent": {"V 3d": 81, "O 2p": 14, "Co 3d": 3, "the rest": 2}}, "ground_state": {"method": "r²SCAN+U", "program": "our DFT code", "energy_above_hull_meV_per_atom": 57, "magnetic_order": "antiferromagnetic", "kind_of_order_is_decided_in_this_method": false}, "notes_on_the_results": {"notes": ["The remaining notes are on the crystal's structure and ground state.", "The crystal's relaxation began in space group Im-3 with 20 atoms in the primitive cell, and didn't keep that symmetry.", "The magnetic order is undecided, since the lowest states are too close to rank with confidence.", "The pattern of the opposed spins is in doubt, since the order that was lowest in rougher runs seems to lack a change of structure by which the ground state gained. The gap depends on the order: in r²SCAN+U and on the same k-points, another state, with a net moment of 7.0 μB per formula unit, has a gap that is 0.25 eV narrower.", "The electrons with a U may settle in several states, and this is the lowest that a search found in this cell."]}, "run_times": {"this_property": ["Our DFT code, r²SCAN+U single point with density of states, 2 runs (40 atoms, 75 k-points, 486-point k-mesh for the density of states, spin-polarised): 14 min each on 16 vCPUs (AMD EPYC).", "Of these, the runs added for the analysis of the shells (methods run: r²SCAN+U) used 3.8 vCPU-hours.", "Of these, the runs added for the analysis of the band edges (methods run: r²SCAN+U) used 3.7 vCPU-hours.", "A calculation may also rest on runs that weren't added for it."]}}